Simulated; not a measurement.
{"formula": "SrCrO3", "space_group": "P4/mmm", "property": "optical response and colour of a metal", "method": {"name": "r²SCAN+U (U = 1 eV on Cr)", "program": "dft", "known_error": "In our tests on 21 metals, its reflectance near 633 nm missed the measured one by 4 percentage points in the median, but by 19 to 28 in copper, TiN and AuAl₂, and in an earlier test by 38 in VN."}, "notes": ["The spectrum is that of independent particles, without local fields or spin–orbit coupling. The free electrons' damping isn't calculated, but taken as 0.1 eV. The transitions between bands are smeared by 0.1 eV, and their lifetimes, which would smooth peaks and dips, are left out.", "A reflectance is a flat surface's at normal incidence, and the colour is that of its mirror reflection in daylight. They and ε are means over polarisations. The film is free-standing and has that mean ε, and the sunlight is AM1.5G. The sphere is far smaller than the wavelength, and a value for a range is a mean over photon energy. The dip is the lowest clear local minimum from 390 to 750 nm, and its place is only rough.", "These are the figures of the magnetic order that is given, and can change much with that order. The plasma energy and colour can be far off if the moments are false.", "The lowest plasmon is taken as the first energy at which ε₁ rises through zero with an ε₂ under 2, or under 5 if that zero is sharp. The strongest peak of energy loss can lie far higher.", "The remaining notes are on the crystal's structure and ground state.", "r²SCAN+U can choose the wrong magnetic order, or give one to a crystal that really has none.", "With a U, an order of the d orbitals can distort a crystal far more than it really does."], "caution": "The crystal's structure or ground state is in some doubt; see the notes after the results.", "values": {"unscreened_plasma_energy_of_free_electrons_eV": 2.47, "least_unscreened_plasma_energy_over_polarisations_eV": 0.54, "polarisation_of_plasmon_and_onset": "across c", "lowest_plasmon_eV": 1.08, "interband_onset_eV": null, "width_of_clear_window_above_plasmon_eV": 0.17, "reflectance_percent": {"450 nm": 19, "550 nm": 19, "633 nm": 15, "650 nm": 15}, "permittivity_at_633_nm": {"ε1": 4.4, "ε2": 1.7}, "dip_in_reflectance": {"wavelength_nm": 640, "reflectance_percent": 15}, "interband_ε2": {"0.5 eV": 0.13, "0.75 eV": 2.0, "1 eV": 1.1, "1.25 eV": 0.99, "1.5 eV": 3.8, "2 eV": 1.6, "3 eV": 2.9, "5 eV": 3.9}, "colour_CIELAB": {"L*": 50, "a*": -7, "b*": -2, "C*": 7}, "sunlight_absorbed_by_an_opaque_piece_percent": 75, "daylight_through_a_10_nm_film_percent": 78, "width_of_hyperbolic_range_eV": 0.72, "absorption_of_a_small_sphere_in_water_um2_per_um3": {"400 to 700 nm": 6.9, "700 to 1350 nm": 9.9}, "mean_interband_ε2_from_800_to_2500_nm": 1.5}, "structure": {"cell": {"a": 3.786, "c": 3.883}, "sites": [["Sr", "1a", 0, 0, 0], ["Cr", "1d", 0.5, 0.5, 0.5], ["O", "1c", 0.5, 0.5, 0], ["O", "2e", 0, 0.5, 0.5]], "relaxed_in": "r²SCAN+U (U = 1 eV on Cr)", "starting_structure": "a calculated one from the Materials Project"}, "ground_state": {"method": "r²SCAN+U", "program": "dft", "energy_above_hull_meV_per_atom": 46, "magnetic_order": "antiferromagnetic", "kind_of_order_is_decided_in_this_method": false}, "notes_on_the_results": {"notes": ["The free electrons' plasma energy is 2.47 eV (3.0 across c and 0.5 along c). The plasmon is given for light polarised across c, where the crystal conducts best. With the transitions between bands, the lowest plasmon lies at 1.08 eV, where that polarisation's ε₁ rises through zero and ε₂, with the free electrons' part, is 1.1. By axis, the lowest plasmons are: 1.08 eV across c and 3.65 eV (a zero at 0.17 eV is too damped) along c.", "Up to 8 eV, the mean ε₂ of the transitions between bands has 5 peaks, of which the lowest in energy and the most prominent are 2.1 at 0.8 eV, 4.0 at 1.6 eV, 8.0 at 3.4 eV and 6.8 at 4.5 eV. For light polarised across c, the ε₂ of the transitions between bands is already over 1 at 0.3 eV, the lowest energy that is looked at, so no onset is given. But it falls under 1 higher up. Counting only energies below 5 eV, it stays there longest from 0.88 eV, and that stretch ends at 1.25 eV. It stays under 1 from the plasmon up to 1.25 eV, which is a clear window of 0.17 eV.", "At 633 nm, depending on the polarisation, it reflects 12% across c and 21% along c, a contrast of 8 points by the unrounded values.", "Between 0.5 and 5 eV, a small sphere of it in water absorbs with its most prominent peak at 0.94 eV, where its cross-section for each volume is 41 μm² per μm³ and ε is −3.3 + 1.7i for the polarisation that absorbs most. The sphere's plasmon needs ε₁ near −3.5 and a small ε₂.", "From 0.3 eV, the lowest energy that is looked at, to 1.02 eV the crystal is hyperbolic: ε₁ is negative for one polarisation and positive for another, and in both larger in size than ε₂. The loss matters least at 0.55 eV, where ε is −22 + 5.4i across c and 7.2 + 0.22i along c. Its upper end is set by the negative ε₁, where ε is −1.1 + 1.2i across c.", "The remaining notes are on the crystal's structure and ground state.", "The crystal's structure is within 0.1 Å of space group Pm-3m.", "The crystal's relaxation began in space group Pm-3m with 5 atoms in the primitive cell, and didn't keep that symmetry.", "Another structure of this formula, one built by analogy with a form of SrMoO₃, in space group P4/mmm, which starts out like the crystal and relaxes to a lower minimum, lies 14 meV per atom below the crystal.", "The Cr ions lie on a symmetry axis and, by a rough count from the net moment, may have their d level partly filled. Uniform strains that split it led to no clearly lower state, but no run started from a Jahn–Teller distortion that alternates from ion to ion. So r²SCAN+U could have missed a gap that needs such a distortion, or an order of the orbitals or charges.", "The crystal comes out as a metal with its U, which suits insulators: a U favours moments, and an order of charges or orbitals that would open a gap can be missed."]}, "run_times": {"this_property": ["r²SCAN+U single point with independent-particle optics (10 atoms, 810 k-points, 57 empty bands, spin-polarised): 13 min on 16 vCPUs (Intel Xeon)."]}}